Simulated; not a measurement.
{"kind": "the pinning of a ferroelectric domain wall by a point defect", "material": "AlN", "phase": "wurtzite (P6₃mc), whose non-polar parent has flat hexagonal layers. That phase is assumed, and needn't be the stable one, nor switch in practice", "condition": "on its own relaxed lattice", "wall": "180° wall on (10-10), the zigzag inversion boundary IDB*", "defect": "Si in place of Al, with a charge of +1", "site": "at (0.333, 0.667, 0) of the non-polar parent's cell", "method": "Plane-wave PAW DFT at 0 K, with no applied field and no zero-point energy, in our DFT code, whose builds are named with the runs below. The main method is r²SCAN+rVV10, on whose forces the structures were relaxed. The periodic cell has 216 sites and two walls, and is 24 Å long. Its vectors are held at the clean cell's, midway through a step. The defect repeats every 9.3 Å along the wall, one to 93 Å², and every energy is for that area. A uniform background balances its charge, with no correction. Its images make a charged sheet, whose field can attract a wall that is more polarisable than a domain. One wall was put at 4 places, 2.7 Å apart. At each, the defect began on its own site, wherever the switching had carried that, and its diffusion wasn't searched. Deep in a domain the defect lies 7.2 Å or more from either wall. Each time DFT relaxed it, the learned potential PET-MAD then relaxed 11 shaken copies, and DFT tried the lowest other forms that it found, and those from the wall's other places, if any. A wall's stated distance leaves out any slide or lean of under a fifth of a step. At its lowest place, the host's moves and any empty site count from a clean cell whose wall lies only about there, which can shift them by 0.1 Å or more. A climbing elastic band joins each place to the next. It began on the clean wall's path, and on another too where PET-MAD found a lower one from other orders of the moving rows. The wall was held flat, so that all the rows of atoms in one plane reverse together, and PET-MAD proposed the band's steps. A wall that moves row by row meets lower barriers. The values in r²SCAN, PBEsol, LDA and HSE06 are single points on the main method's structures, stretched to each one's own lattice, which tend to agree better than separate relaxations would. Our DFT code's energies are on a shifted 2×2×1 k-mesh, at a cutoff of 540 eV (510 in HSE06). Its search for lower electronic states was on for each of those points, which were closed shells, without spin.", "numerical_checks": "For 55 cases in AlN, GaN and ZnO, a cell of 1.5 or 2 times the area, with longer columns, changed 54 bindings by 0.012 eV on average (7% of their mean size, and 0.15 eV at most, though some under 0.04 eV rose by half or more), and one by 0.22 eV, or 46% (GaN's N vacancy with a charge of +3, which took another form in the wider cell). But the barrier through the defect, less the clean wall's, fell in 46 of the 47 that have one, on average by about 100% of its mean size, and in nine enough to change its sign. For three defects in PbTiO₃, at 2.25 times the area, those two changes were 27% and 87%. For six at HfO₂'s Pbca wall, at twice the area, they were 7% and 104%, and for a charged vacancy the second changed sign. At another of HfO₂'s (010) walls three bindings fell by 8 to 38%, most for a charged vacancy that had held the wall partway through a step. So barriers, and such bindings, hold only for the cell that is named. Other walls of fluorites, and the niobates, hadn't been compared so. In 16 cases VASP's bindings on the same structures differed by 4% on average. Three times as many shaken copies changed none of 15 defects in AlN, HfO₂ and PbTiO₃ by over 1 meV, but shakes can miss a lower form altogether. Only fluorites can have had such starts, and the method says if they did. ", "series": ["The 180° wall on (10-10), the zigzag inversion boundary IDB*, in AlN, on its own relaxed lattice, with a defect at (0.333, 0.667, 0) of the non-polar parent's cell, in a supercell of 216 sites, changing the defect", "The 180° wall on (10-10), the zigzag inversion boundary IDB*, in AlN, with Si in place of Al, with a charge of +1, at (0.333, 0.667, 0) of the non-polar parent's cell, changing the biaxial strain", "The 180° wall on (10-10), the zigzag inversion boundary IDB*, in AlN, with Si in place of Al, with a charge of +1, at (0.333, 0.667, 0) of the non-polar parent's cell, changing the cell's width"], "lab_check": "No measured barrier or binding energy was found, nor any directly measured wall energy, so those are unchecked. The main method met five of six marks on walls' structure and gap, which were set beforehand. At GaN's (10-10) wall one domain's Ga layers lie 7.5 pm along c from the other's N layers, against a measured 8 ± 1 (7% less), and the wall expands by 4.7 pm, against 0 ± 4, which is the miss (1.7% of the planes' spacing; Labat et al., doi:10.1021/acsnano.5b03857). That plane is lower than (11-20), as is seen. The gap there is unchanged within 0.4%, where luminescence suggests a fall of 0.55% (arXiv:1607.04036). That met its mark only barely, so small changes of a gap shouldn't be trusted. In GaN with 31% Sc, the steps between facing columns are 2% larger for the metals, and 15% smaller for N, than those imaged in a film that its authors modelled at that share (arXiv:2312.08645).", "frame": "The wall lies in the xy plane, with the domain A above it and B below, and a step moves it upwards, so that B grows. From the non-polar parent, A's cations are shifted against its anions towards +x, and B's towards −x, and at a 90° wall both towards +z as well. A row is a line of atoms along x.", "meanings": "The binding energy is how far the lowest of the wall's places lies below the defect deep in the domain that it prefers. It's about zero or negative for a defect that repels the wall. The highest climb is the largest rise from any place to a later one as the wall passes, where steps beyond those calculated are taken to have the clean barrier.", "binding_energy_eV": {"r²SCAN+rVV10": 0.094, "r²SCAN": 0.094, "PBEsol": 0.091, "LDA": 0.092, "HSE06": 0.094}, "energy_deep_in_B_less_that_deep_in_A_eV": {"r²SCAN+rVV10": 0.0, "r²SCAN": 0.0, "PBEsol": 0.0, "LDA": 0.0, "HSE06": 0.0}, "clean_wall's_barrier_eV": {"r²SCAN+rVV10": 3.109, "r²SCAN": 3.11, "PBEsol": 2.868, "LDA": 2.976, "HSE06": 3.071}, "barrier_of_the_step_through_the_defect_upwards_and_downwards_eV": {"r²SCAN+rVV10": [3.595, 3.73], "r²SCAN": [3.601, 3.733], "PBEsol": [3.313, 3.445], "LDA": [3.424, 3.562], "HSE06": [3.577, 3.711]}, "highest_climb_to_pass_the_defect_upwards_and_downwards_eV": {"r²SCAN+rVV10": [3.636, 3.73], "r²SCAN": [3.64, 3.733], "PBEsol": [3.354, 3.445], "LDA": [3.47, 3.562], "HSE06": [3.616, 3.711]}, "agreement": "The methods agree on the sign of the defect's binding energy to the wall, and span 3% of the largest value. The methods agree on the sign of the barrier of the step through the defect, as the mean of its two directions, less the clean wall's, and span 11% of the largest value. The methods agree on the sign of the highest climb to pass the defect, in the harder direction, less the clean wall's barrier, and span 10% of the largest value.", "as_the_wall_passes": {"states": ["defect deep in A", "wall 3.6 Å below the defect", "top of band 1", "wall 0.9 Å below the defect", "top of band 2", "wall 1.8 Å above the defect", "top of band 3", "wall 4.5 Å above the defect", "defect deep in B"], "energies_eV": {"r²SCAN+rVV10": [0.0, 0.034, 3.075, 0.041, 3.636, -0.094, 3.138, -0.016, 0.0], "r²SCAN": [0.0, 0.034, 3.077, 0.038, 3.64, -0.094, 3.14, -0.016, 0.0], "PBEsol": [0.0, 0.029, 2.831, 0.042, 3.354, -0.091, 2.893, -0.014, 0.0], "LDA": [0.0, 0.03, 2.938, 0.047, 3.47, -0.092, 3.001, -0.014, 0.0], "HSE06": [0.0, 0.032, 3.037, 0.04, 3.616, -0.095, 3.098, -0.015, 0.0]}}, "in_r²SCAN+rVV10": {"clean_wall_energy_mJ_per_m2": 257, "single_domain": {"lattice_Å": {"a": 3.104, "c": 4.973}, "change_of_polarisation_as_the_wall_passes_by_Berry_phases_µC_per_cm2": 269.7}, "deep_in_A": {"Si in place of Al": {"distances_to_the_nearest_counter_ions_Å": [1.77, 1.78, 1.78, 1.78, 3.1], "Bader_charge": 3.15}, "furthest_move_of_a_host_atom": "N, by 0.12 Å"}, "deep_in_B": {"Si in place of Al": {"distances_to_the_nearest_counter_ions_Å": [1.77, 1.78, 1.78, 1.78, 3.1], "Bader_charge": 3.15}, "furthest_move_of_a_host_atom": "N, by 0.12 Å"}, "at_the_lowest_of_the_wall's_places": {"Si in place of Al": {"distances_to_the_nearest_counter_ions_Å": [1.76, 1.76, 1.78, 1.78, 3.11], "Bader_charge": 3.16}, "furthest_move_of_a_host_atom": "N, by 0.12 Å"}}, "from_the_last_filled_level_to_the_first_empty_one_on_the_k-mesh_deep_in_A_deep_in_B_and_at_the_lowest_place_eV": {"about": "The charged sheet bends the bands across this cell, which can narrow these by 1 eV or more, and in a squat cell its images can widen them. So they're neither the crystal's gap nor a lone defect's level.", "r²SCAN+rVV10": [5.26, 5.27, 5.19], "HSE06": [6.02, 6.03, 5.95], "with_the_walls_and_no_defect": {"r²SCAN+rVV10": 5.5, "HSE06": 6.26}}, "structure_in_r²SCAN+rVV10": {"about": "The atoms within 3.9 Å of the defect at the lowest of the wall's places, in Å from it.", "atoms": ["Si 0.000 0.000 0.000", "N 0.560 -1.459 0.813", "N 0.560 1.459 0.813", "N -1.775 0.000 -0.004", "N 0.566 0.000 -1.684", "Al -2.453 -1.564 0.871", "Al -2.453 1.565 0.871", "Al -2.474 0.000 -1.819", "Al 2.509 0.000 -1.788", "Al 2.529 1.541 0.858", "Al 2.529 -1.540 0.858", "N 3.107 0.000 -0.005", "Al 0.002 -1.567 -2.683", "Al 0.004 -3.108 -0.011", "Al 0.002 1.568 -2.683", "Al 0.004 3.108 -0.011", "Al 0.676 -1.537 2.751", "Al 0.676 1.538 2.751", "N 0.096 0.001 3.611", "N -1.874 -3.102 -0.007", "N -1.874 3.103 -0.007", "N -1.885 -1.551 -2.683", "N -1.885 1.551 -2.683", "N 0.602 3.103 -1.789", "N 0.602 -3.103 -1.789"]}, "run_times": ["r²SCAN+rVV10 relaxation of the unit cell in our DFT code, with starts or steps proposed by the learned potential PET-MAD, and its Berry phases (4 atoms): 26 s on 8 vCPUs (AMD EPYC).", "r²SCAN+rVV10 relaxations and elastic bands of a clean wall in our DFT code, with starts or steps proposed by the learned potential PET-MAD (36 atoms): 259 s on 8 vCPUs (AMD EPYC).", "r²SCAN+rVV10 single points in our DFT code, with a search for lower electronic states, 3 runs (36 to 216 atoms): 39 to 658 s each on 8 vCPUs (AMD EPYC).", "r²SCAN+rVV10 relaxations and elastic bands of the clean wall in the defect's cell, in our DFT code, with starts or steps proposed by the learned potential PET-MAD (216 atoms): 1,138 s on 16 vCPUs (AMD EPYC).", "r²SCAN+rVV10 relaxations of the defect with the wall at one place, in our DFT code, with starts or steps proposed by the learned potential PET-MAD, 6 runs (216 atoms): 122 to 170 s each on 8 vCPUs (AMD EPYC).", "r²SCAN+rVV10 relaxations in our DFT code, where the defect's forms at the wall's places differed, from each other's: 4 s on 8 vCPUs (AMD EPYC).", "r²SCAN+rVV10 elastic bands of one step of the wall, in our DFT code, with starts or steps proposed by the learned potential PET-MAD, 3 runs (216 atoms): 849 to 1,178 s each on 8 vCPUs (AMD EPYC).", "r²SCAN relaxation of the unit cell in our DFT code, with starts or steps proposed by the learned potential PET-MAD, and its Berry phases (4 atoms): 22 s on 8 vCPUs (AMD EPYC).", "r²SCAN single points in our DFT code, with a search for lower electronic states, 2 runs (216 atoms): 166 to 311 s each on 8 vCPUs (AMD EPYC).", "PBEsol relaxation of the unit cell in our DFT code, with starts or steps proposed by the learned potential PET-MAD, and its Berry phases (4 atoms): 20 s on 8 vCPUs (AMD EPYC).", "PBEsol single points in our DFT code, with a search for lower electronic states, 2 runs (216 atoms): 149 to 222 s each on 8 vCPUs (AMD EPYC).", "LDA relaxation of the unit cell in our DFT code, with starts or steps proposed by the learned potential PET-MAD, and its Berry phases (4 atoms): 17 s on 8 vCPUs (AMD EPYC).", "LDA single points in our DFT code, with a search for lower electronic states, 2 runs (216 atoms): 111 to 233 s each on 8 vCPUs (AMD EPYC).", "HSE06 relaxation of the unit cell in our DFT code, with starts or steps proposed by the learned potential PET-MAD (4 atoms): 19 s on 8 vCPUs (AMD EPYC).", "HSE06 single points in our DFT code, with a search for lower electronic states (216 atoms): 57 s on one H200.", "HSE06 single points in our DFT code, with a search for lower electronic states (216 atoms): 108 s on one H100."]}